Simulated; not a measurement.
{"formula": "FeMoSbO6", "space_group": "P4_2nm", "property": "magnetic ground state among collinear orders", "method": {"name": "r²SCAN+U (U = 2.5 eV on Fe and 2.7 eV on Mo)", "program": "dft", "known_error": "On oxides and halides with a U in our tests, it told rightly whether a magnet has a net moment or is an antiferromagnet in 158 of 184, missed measured ordered moments by 0.3 μB on average, and gave an order to 10 of 11 that really have none. Its competing phases and elements may have used any of our builds. Put on one zero, their energies agreed within 0.13 meV per atom in nine of ten, but about one magnetic run in fifty ended in another state."}, "notes": ["The moments are spins alone, and a site's is that within a sphere whose radius is about 0.4 of its atom's shortest bond. That holds only a third to three quarters of a 4d or 5d ion's spin.", "A label such as O1 counts that element's sites, in the structure's order.", "The values with spin–orbit coupling rest on a further run, with no atom moved and the spins started along c. All the others leave it out.", "The gap in r²SCAN+U may be too narrow, but a U on Mo or W can also open a gap in a crystal that is really a metal."], "caution": "Some of these results are doubtful; see the notes after them.", "structure": {"cell": {"a": 4.633, "c": 9.487}, "sites": [["Fe", "2a", 0, 0, 0], ["Mo", "2a", 0, 0, 0.3345], ["Sb", "2a", 0, 0, 0.6648], ["O", "4c", 0.1896, 0.1896, 0.4976], ["O", "4c", 0.2015, 0.2015, 0.1728], ["O", "4c", 0.2082, 0.2082, 0.821]], "relaxed_in": "r²SCAN+U (U = 2.5 eV on Fe and 2.7 eV on Mo)", "starting_structure": "a calculated one from the Alexandria database"}, "values": {"magnetic_order": "antiferromagnetic", "kind_of_order_is_decided_in_this_method": true, "net_moment_μB_per_formula_unit": 0.0, "site_moments_μB": {"Fe": [3.4, -3.4], "Mo": [0.57, -0.57], "O1": [0.04, -0.04]}, "with_spin_orbit": {"sizes_of_spin_moments_μB": {"Fe": 3.39, "Mo": 0.57}}, "without_it_on_the_same_k_points": {"sizes_of_spin_moments_μB": {"Fe": 3.4, "Mo": 0.57}}, "list_of_orders": [{"order": "the ground state's order (spins opposed in all of the Fe–Mo pairs at 3.15 Å, half at 3.65 Å and all of the Fe–Fe pairs at 4.65 Å)", "energy_meV_per_magnetic_atom": -9.7}, {"order": "spins opposed in none of the Fe–Mo pairs at 3.15 Å, half at 3.65 Å and all of the Fe–Fe pairs at 4.65 Å", "energy_meV_per_magnetic_atom": -9.6}, {"order": "spins opposed in none of the Fe–Mo pairs at 3.15 Å, half at 3.65 Å and half of the Fe–Fe pairs at 4.65 Å", "energy_meV_per_magnetic_atom": -0.7}, {"order": "parallel spins", "energy_meV_per_magnetic_atom": 0}, {"order": "Fe opposed to Mo (spins opposed in all of the Fe–Mo pairs at 3.15 Å, all at 3.65 Å and none of the Fe–Fe pairs at 4.65 Å)", "energy_meV_per_magnetic_atom": 5.7}]}, "ground_state": {"method": "r²SCAN+U", "program": "dft", "energy_above_hull_meV_per_atom": 34}, "notes_on_the_results": {"notes": ["By their coarse meshes of k-points, the list's energies can be several meV off.", "Spins are opposed in all of the Fe–Mo pairs at 3.17 Å and in half at 3.63 Å.", "This is the lowest state found from 15 collinear starts. The list's distances and energies, per Fe or Mo atom, are from rougher runs with fewer k-points, on the structure relaxed from parallel spins. With the two compared states relaxed and with the full k-points, this state lies 11.3 meV per Fe or Mo atom below parallel spins. The list leaves out further states, from +0.3 up.", "The electrons with a U may settle in several states, and this is the lowest that a search found in this cell."]}}